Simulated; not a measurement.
{"material": "amorphous Tm₀.₇Al₀.₃O₀.₉₁N₀.₃₉ on Si", "family": "amorphous insulators on silicon, germanium and other cubic channels", "design": {"channel": "Si", "host": "Tm", "guest": "Al", "share": 0.3, "nitrogen": 0.3}, "what": "one periodic stack of amorphous Tm₀.₇Al₀.₃O₀.₉₁N₀.₃₉ and Si(001), with two interfaces", "formula": "Al16Tm37N25O58Si88", "method": "A stack is periodic, with two abrupt interfaces on Si(001), and has no native oxide, interlayer, hydrogen or fixed charge. The insulator has just enough extra anions to take the electrons of the faces' cut bonds. The insulator was melted and quenched between the faces by the learned potential PET-MAD, with every mass set to 25 u, under restraints that keep the channel whole, its back bonds free of anions, the anions apart and the film unpolarised. Then r²SCAN relaxed it for up to about eight steps at one k-point, with the channel's inner planes held, and lined up the two sides by the potentials at their atoms. The insulator's edges are medians over 6 cells of the glass alone, which PET-MAD quenched and r²SCAN relaxed. They are from PBE0 with 1/ε∞ of exact exchange, in one snapshot of PET-MAD's zero-point and 300 K vibrations. The channel's edges are HSE06's at r²SCAN's lattice, with the valence edge raised as spin–orbit coupling raises r²SCAN's. The code is our DFT code, but for the channel's lattice and spin–orbit shift and the glass's ε∞, which are VASP's.", "check_against_measurements": {"summary": "This method failed its check, against internal photoemission from one group on 12 channels and photoemission from seven groups on silicon. Between channels, a change in the insulator's conduction edge over the channel's valence edge was 0.68 eV off (root mean square), where 0.5 was allowed and predicting no change gives 0.70. A change of insulator was 0.69 eV off for electrons, against 0.64, and 0.87 for holes, against 0.92. Without silica, both were about twice as far off as predicting no change. Against internal photoemission, the conduction edges of insulators other than silica lay 0.5 eV too low on silicon, on average, and 0.5 eV too high on germanium. Barriers for holes were 0.7 eV too high on average, and Al₂O₃'s and HfO₂'s on silicon 0.9 to 2.3 eV too high. Nine of the alloy channels weren't compared, SiGe among them. The channel's gap, which the barrier for electrons subtracts, is unchecked, as are the density, the permittivity and the bonds.", "properties": {}}, "known_limit": "Where our DFT code holds a lanthanide's 4f shell in the core, it uses pslibrary's PAW files with an added f projector. That projector was set by agreement with VASP, so a repeat in VASP isn't wholly independent.", "caveats": ["The potential feels no long-range field, and it sets where the ions near the interface end up, and so the interface's dipole. Melting eight pairs again in r²SCAN moved their mean barriers by up to 0.7 eV, and the standard errors leave that out.", "A stack has a gap if r²SCAN gives it over 0.3 eV at its one k-point. The others are averaged in, and the mean is unsound if they are the majority.", "The learned potential treated Tm as Lu. DFT has Tm with its 4f shell in the core, so the edges leave out any 4f levels.", "By our own rule, a cell is partly crystallised if its cations' strongest Bragg peak is over half a perfect crystal's. Glassy ones have 0.15 to 0.4 of it, and some lie between.", "The hybrid's gaps of these glasses can miss those of real films by about 2 eV either way. Silica's is 9.9 eV against a measured 8.9 (Afanas'ev and Stesmans, 2000)."], "this_stack": {"electron_barrier_ev": 1.594, "hole_barrier_ev": 1.489, "r2scan_gap_at_one_k_point_ev": 0.306}, "mean_of_all_stacks": {"electron_barrier_ev": 1.471, "hole_barrier_ev": 1.612, "percent_with_a_gap": 70.0}, "partly_crystallised": false, "strongest_bragg_peak_of_the_cations": 0.312, "mean_atom_of_the_channel_faces": {"bonds_to_insulator_anions": 1.938, "bonds_to_insulator_cations": 0.125, "bonds_along_the_face": 0.0, "share_with_under_four_bonds": 0.062}, "largest_force_left_ev_angstrom": 0.119, "quench_ps": 14.1, "structure_from_learned_potential": {"lattice_angstrom": [[10.88, 0.0, 0.0], [0.0, 10.88, 0.0], [0.0, 0.0, 31.149]], "sites_fractional": [["Si", 0.989, 0.9498, 0.4455], ["Si", 0.2866, 0.2549, 0.4326], ["Si", 0.0303, 0.5176, 0.4356], ["Si", 0.2357, 0.7139, 0.4401], ["Si", 0.5271, 0.0167, 0.4369], ["Si", 0.715, 0.2494, 0.4502], ["Si", 0.4695, 0.4798, 0.4368], ["Si", 0.7693, 0.7611, 0.4385], ["Si", 0.1331, 0.3687, 0.3927], ["Si", 0.3899, 0.1187, 0.3892], ["Si", 0.1288, 0.8631, 0.3954], ["Si", 0.3715, 0.62, 0.3913], ["Si", 0.6254, 0.3777, 0.3964], ["Si", 0.8796, 0.1284, 0.4064], ["Si", 0.6322, 0.8727, 0.3941], ["Si", 0.8813, 0.6235, 0.3941], ["Si", 0.9969, 0.2455, 0.353], ["Si", 0.2492, 0.9965, 0.3505], ["Si", 0.0007, 0.7498, 0.3492], ["Si", 0.2486, 0.4976, 0.3479], ["Si", 0.5065, 0.2544, 0.3486], ["Si", 0.7577, 0.0058, 0.3533], ["Si", 0.5004, 0.7507, 0.3505], ["Si", 0.7515, 0.4999, 0.3512], ["Si", 0.125, 0.125, 0.3056], ["Si", 0.375, 0.375, 0.3056], ["Si", 0.125, 0.625, 0.3056], ["Si", 0.375, 0.875, 0.3056], ["Si", 0.625, 0.125, 0.3056], ["Si", 0.875, 0.375, 0.3056], ["Si", 0.625, 0.625, 0.3056], ["Si", 0.875, 0.875, 0.3056], ["Si", 0.0, 0.0, 0.262], ["Si", 0.25, 0.25, 0.262], ["Si", 0.0, 0.5, 0.262], ["Si", 0.25, 0.75, 0.262], ["Si", 0.5, 0.0, 0.262], ["Si", 0.75, 0.25, 0.262], ["Si", 0.5, 0.5, 0.262], ["Si", 0.75, 0.75, 0.262], ["Si", 0.125, 0.375, 0.2183], ["Si", 0.375, 0.125, 0.2183], ["Si", 0.125, 0.875, 0.2183], ["Si", 0.375, 0.625, 0.2183], ["Si", 0.625, 0.375, 0.2183], ["Si", 0.875, 0.125, 0.2183], ["Si", 0.625, 0.875, 0.2183], ["Si", 0.875, 0.625, 0.2183], ["Si", 0.0, 0.25, 0.1746], ["Si", 0.25, 0.0, 0.1746], ["Si", 0.0, 0.75, 0.1746], ["Si", 0.25, 0.5, 0.1746], ["Si", 0.5, 0.25, 0.1746], ["Si", 0.75, 0.0, 0.1746], ["Si", 0.5, 0.75, 0.1746], ["Si", 0.75, 0.5, 0.1746], ["Si", 0.125, 0.125, 0.131], ["Si", 0.375, 0.375, 0.131], ["Si", 0.125, 0.625, 0.131], ["Si", 0.375, 0.875, 0.131], ["Si", 0.625, 0.125, 0.131], ["Si", 0.875, 0.375, 0.131], ["Si", 0.625, 0.625, 0.131], ["Si", 0.875, 0.875, 0.131], ["Si", 0.9997, 0.999, 0.0908], ["Si", 0.2474, 0.2529, 0.0842], ["Si", 0.9934, 0.5031, 0.0849], ["Si", 0.2446, 0.7599, 0.0891], ["Si", 0.4919, 0.0038, 0.0853], ["Si", 0.7466, 0.2567, 0.0868], ["Si", 0.5021, 0.498, 0.0868], ["Si", 0.7502, 0.7509, 0.0872], ["Si", 0.1159, 0.378, 0.0396], ["Si", 0.3695, 0.127, 0.0373], ["Si", 0.1198, 0.8835, 0.0453], ["Si", 0.3634, 0.6265, 0.0495], ["Si", 0.6262, 0.3807, 0.0389], ["Si", 0.873, 0.1186, 0.0497], ["Si", 0.6164, 0.8701, 0.0444], ["Si", 0.8667, 0.6307, 0.0397], ["Si", 0.0016, 0.2207, 0.0012], ["Si", 0.2103, 0.0221, 0.9956], ["Si", 0.0181, 0.7413, 0.0015], ["Si", 0.2278, 0.5379, 0.0012], ["Si", 0.5237, 0.2336, 0.9957], ["Si", 0.7275, 0.0152, 0.007], ["Si", 0.5173, 0.7106, 0.0095], ["Si", 0.7208, 0.534, 0.9931], ["N", 0.7468, 0.4794, 0.5739], ["Al", 0.0166, 0.9002, 0.8362], ["N", 0.7262, 0.3212, 0.4983], ["Tm", 0.4036, 0.4033, 0.7831], ["O", 0.321, 0.485, 0.9638], ["O", 0.9948, 0.1605, 0.5378], ["N", 0.9705, 0.4502, 0.4807], ["Al", 0.9908, 0.6143, 0.8378], ["Tm", 0.4216, 0.3694, 0.6803], ["Al", 0.6596, 0.3407, 0.5531], ["O", 0.304, 0.5522, 0.6367], ["Tm", 0.6806, 0.4749, 0.8171], ["O", 0.4818, 0.7482, 0.7272], ["Tm", 0.6788, 0.1509, 0.6479], ["O", 0.3537, 0.015, 0.8104], ["Tm", 0.1724, 0.8021, 0.7694], ["Al", 0.4145, 0.2486, 0.5945], ["Tm", 0.4478, 0.5565, 0.9122], ["Tm", 0.1754, 0.7642, 0.9258], ["N", 0.3698, 0.1097, 0.5629], ["O", 0.6753, 0.1873, 0.5762], ["Tm", 0.6511, 0.197, 0.7614], ["N", 0.1014, 0.5031, 0.8119], ["O", 0.1112, 0.7425, 0.6164], ["Al", 0.1327, 0.4148, 0.7628], ["Tm", 0.1539, 0.5441, 0.6811], ["Tm", 0.8003, 0.5215, 0.506], ["O", 0.6348, 0.9629, 0.65], ["Tm", 0.2172, 0.0976, 0.7636], ["O", 0.7785, 0.7628, 0.9071], ["Tm", 0.1688, 0.3372, 0.855], ["N", 0.9661, 0.7582, 0.8071], ["O", 0.2351, 0.8847, 0.5563], ["N", 0.2318, 0.5808, 0.5512], ["Al", 0.2258, 0.5945, 0.8405], ["O", 0.7943, 0.505, 0.947], ["Tm", 0.1128, 0.0687, 0.9023], ["O", 0.2643, 0.4477, 0.7277], ["O", 0.1079, 0.6508, 0.8767], ["O", 0.0745, 0.9799, 0.7874], ["O", 0.49, 0.5605, 0.4823], ["Tm", 0.1008, 0.2391, 0.5907], ["Tm", 0.5432, 0.0801, 0.5311], ["Al", 0.7653, 0.1593, 0.947], ["Tm", 0.2579, 0.2972, 0.9516], ["O", 0.7682, 0.3003, 0.8054], ["Tm", 0.3045, 0.7127, 0.5937], ["Al", 0.0964, 0.5319, 0.5176], ["N", 0.1336, 0.6129, 0.4624], ["Tm", 0.8388, 0.0866, 0.5611], ["N", 0.9323, 0.9812, 0.8798], ["O", 0.9858, 0.8197, 0.9567], ["O", 0.7889, 0.1763, 0.7084], ["O", 0.4687, 0.2778, 0.9482], ["O", 0.0132, 0.4432, 0.7248], ["Al", 0.4655, 0.7107, 0.7832], ["N", 0.4692, 0.9585, 0.4829], ["O", 0.547, 0.0309, 0.7453], ["N", 0.5928, 0.6158, 0.9773], ["O", 0.0635, 0.9399, 0.4918], ["O", 0.1649, 0.9004, 0.8669], ["Tm", 0.5215, 0.2171, 0.8781], ["Tm", 0.512, 0.7587, 0.5017], ["Al", 0.9922, 0.0179, 0.6278], ["O", 0.1075, 0.3857, 0.9215], ["Tm", 0.3665, 0.8519, 0.8528], ["O", 0.7068, 0.6972, 0.4815], ["O", 0.8651, 0.5371, 0.8652], ["O", 0.4939, 0.713, 0.5694], ["N", 0.4951, 0.3782, 0.5666], ["N", 0.1186, 0.1416, 0.9755], ["N", 0.381, 0.8846, 0.632], ["O", 0.4963, 0.2171, 0.6437], ["N", 0.6415, 0.1342, 0.986], ["O", 0.0568, 0.1585, 0.7218], ["Al", 0.8695, 0.8831, 0.9218], ["O", 0.5247, 0.5591, 0.7777], ["O", 0.9763, 0.9294, 0.6739], ["Tm", 0.0561, 0.2695, 0.4887], ["O", 0.6257, 0.729, 0.6408], ["O", 0.8009, 0.9962, 0.9585], ["N", 0.9053, 0.1594, 0.6242], ["O", 0.8572, 0.6308, 0.6668], ["O", 0.9233, 0.9213, 0.5871], ["Al", 0.7553, 0.6098, 0.9025], ["Tm", 0.7543, 0.8175, 0.7944], ["Tm", 0.9561, 0.2831, 0.6853], ["O", 0.8092, 0.0119, 0.7918], ["Tm", 0.8258, 0.1409, 0.8428], ["N", 0.547, 0.8319, 0.8148], ["O", 0.9677, 0.6229, 0.5446], ["O", 0.2186, 0.1635, 0.4687], ["Tm", 0.2684, 0.9796, 0.4961], ["N", 0.7915, 0.8213, 0.7262], ["O", 0.9984, 0.2309, 0.8669], ["Al", 0.5493, 0.851, 0.6082], ["O", 0.2685, 0.9369, 0.7242], ["N", 0.5013, 0.3035, 0.7387], ["O", 0.5667, 0.491, 0.6685], ["Tm", 0.9233, 0.3781, 0.9084], ["O", 0.5968, 0.1024, 0.8298], ["N", 0.1331, 0.6487, 0.9839], ["Tm", 0.6294, 0.6279, 0.7114], ["N", 0.0571, 0.4205, 0.6293], ["Tm", 0.9231, 0.6525, 0.734], ["Tm", 0.1635, 0.8567, 0.6699], ["Tm", 0.9134, 0.547, 0.6071], ["O", 0.1528, 0.04, 0.621], ["O", 0.2143, 0.286, 0.789], ["O", 0.2737, 0.199, 0.8919], ["Tm", 0.466, 0.9198, 0.6972], ["O", 0.3156, 0.4795, 0.8657], ["O", 0.2358, 0.9501, 0.9502], ["O", 0.6196, 0.5597, 0.8789], ["O", 0.7246, 0.2215, 0.8984], ["O", 0.5195, 0.3561, 0.8367], ["Tm", 0.3579, 0.4416, 0.5193], ["N", 0.1573, 0.3638, 0.5388], ["O", 0.3618, 0.7267, 0.907], ["Tm", 0.9132, 0.0158, 0.7351], ["O", 0.6146, 0.926, 0.5617], ["N", 0.1117, 0.7122, 0.7144], ["O", 0.8668, 0.8652, 0.4571], ["Tm", 0.7965, 0.8242, 0.6589], ["O", 0.2808, 0.3162, 0.6177], ["O", 0.8945, 0.2512, 0.963], ["N", 0.3101, 0.7078, 0.8087], ["O", 0.3126, 0.7809, 0.4786], ["O", 0.6233, 0.125, 0.4591], ["Al", 0.2971, 0.9914, 0.5955], ["Tm", 0.0511, 0.8055, 0.5518], ["Al", 0.2105, 0.4604, 0.5961], ["O", 0.7589, 0.604, 0.7703], ["Tm", 0.5784, 0.5518, 0.6039], ["Al", 0.5139, 0.9926, 0.7986], ["N", 0.3791, 0.3615, 0.4555]]}, "structure_after_r2scan": {"lattice_angstrom": [[10.88, 0.0, 0.0], [0.0, 10.88, 0.0], [0.0, 0.0, 31.149]], "sites_fractional": [["Si", 0.9883, 0.9483, 0.4445], ["Si", 0.2821, 0.2522, 0.4304], ["Si", 0.029, 0.5152, 0.4339], ["Si", 0.2335, 0.7128, 0.4385], ["Si", 0.5263, 0.0148, 0.4353], ["Si", 0.7148, 0.2469, 0.4485], ["Si", 0.4672, 0.4771, 0.4337], ["Si", 0.768, 0.7604, 0.4359], ["Si", 0.131, 0.3678, 0.3911], ["Si", 0.3889, 0.1171, 0.3881], ["Si", 0.1272, 0.8625, 0.3947], ["Si", 0.3703, 0.6203, 0.39], ["Si", 0.6255, 0.3752, 0.3954], ["Si", 0.879, 0.1267, 0.4063], ["Si", 0.6313, 0.8725, 0.3924], ["Si", 0.8811, 0.6219, 0.3926], ["Si", 0.9955, 0.244, 0.3522], ["Si", 0.248, 0.9952, 0.3499], ["Si", 0.0002, 0.7496, 0.3484], ["Si", 0.2482, 0.4971, 0.3471], ["Si", 0.5056, 0.2538, 0.3478], ["Si", 0.7582, 0.0058, 0.3524], ["Si", 0.4994, 0.7497, 0.3495], ["Si", 0.7501, 0.4986, 0.3502], ["Si", 0.125, 0.125, 0.3056], ["Si", 0.375, 0.375, 0.3056], ["Si", 0.125, 0.625, 0.3056], ["Si", 0.375, 0.875, 0.3056], ["Si", 0.625, 0.125, 0.3056], ["Si", 0.875, 0.375, 0.3056], ["Si", 0.625, 0.625, 0.3056], ["Si", 0.875, 0.875, 0.3056], ["Si", 0.0, 0.0, 0.262], ["Si", 0.25, 0.25, 0.262], ["Si", 0.0, 0.5, 0.262], ["Si", 0.25, 0.75, 0.262], ["Si", 0.5, 0.0, 0.262], ["Si", 0.75, 0.25, 0.262], ["Si", 0.5, 0.5, 0.262], ["Si", 0.75, 0.75, 0.262], ["Si", 0.125, 0.375, 0.2183], ["Si", 0.375, 0.125, 0.2183], ["Si", 0.125, 0.875, 0.2183], ["Si", 0.375, 0.625, 0.2183], ["Si", 0.625, 0.375, 0.2183], ["Si", 0.875, 0.125, 0.2183], ["Si", 0.625, 0.875, 0.2183], ["Si", 0.875, 0.625, 0.2183], ["Si", 0.0, 0.25, 0.1746], ["Si", 0.25, 0.0, 0.1746], ["Si", 0.0, 0.75, 0.1746], ["Si", 0.25, 0.5, 0.1746], ["Si", 0.5, 0.25, 0.1746], ["Si", 0.75, 0.0, 0.1746], ["Si", 0.5, 0.75, 0.1746], ["Si", 0.75, 0.5, 0.1746], ["Si", 0.125, 0.125, 0.131], ["Si", 0.375, 0.375, 0.131], ["Si", 0.125, 0.625, 0.131], ["Si", 0.375, 0.875, 0.131], ["Si", 0.625, 0.125, 0.131], ["Si", 0.875, 0.375, 0.131], ["Si", 0.625, 0.625, 0.131], ["Si", 0.875, 0.875, 0.131], ["Si", 0.9999, 0.9986, 0.0904], ["Si", 0.2469, 0.252, 0.0838], ["Si", 0.9934, 0.5029, 0.0849], ["Si", 0.2451, 0.7592, 0.0891], ["Si", 0.4929, 0.0031, 0.0854], ["Si", 0.7471, 0.2553, 0.0866], ["Si", 0.5035, 0.498, 0.0864], ["Si", 0.751, 0.7498, 0.0875], ["Si", 0.1128, 0.3753, 0.0392], ["Si", 0.3697, 0.1248, 0.0369], ["Si", 0.1194, 0.8815, 0.0449], ["Si", 0.3607, 0.6234, 0.049], ["Si", 0.6264, 0.3787, 0.0382], ["Si", 0.8712, 0.1159, 0.049], ["Si", 0.6178, 0.8685, 0.0444], ["Si", 0.8659, 0.6296, 0.0396], ["Si", 0.0013, 0.2163, 0.0006], ["Si", 0.2115, 0.0191, 0.9953], ["Si", 0.0175, 0.7396, 0.0013], ["Si", 0.2251, 0.5339, 0.0009], ["Si", 0.5244, 0.2326, 0.9949], ["Si", 0.7264, 0.0132, 0.0057], ["Si", 0.5193, 0.7054, 0.0101], ["Si", 0.7219, 0.5314, 0.9926], ["N", 0.7468, 0.4771, 0.5722], ["Al", 0.02, 0.8975, 0.8361], ["N", 0.7216, 0.3223, 0.4956], ["Tm", 0.4063, 0.4042, 0.7816], ["O", 0.3178, 0.4815, 0.9635], ["O", 0.9861, 0.1553, 0.5368], ["N", 0.968, 0.4474, 0.4782], ["Al", 0.9954, 0.6116, 0.8375], ["Tm", 0.4203, 0.3704, 0.6773], ["Al", 0.66, 0.3388, 0.5513], ["O", 0.3073, 0.5419, 0.6347], ["Tm", 0.6858, 0.4716, 0.8179], ["O", 0.4859, 0.745, 0.7267], ["Tm", 0.6797, 0.1512, 0.6469], ["O", 0.3564, 0.0129, 0.8103], ["Tm", 0.1768, 0.8014, 0.77], ["Al", 0.4128, 0.2451, 0.5921], ["Tm", 0.4498, 0.5507, 0.9134], ["Tm", 0.1776, 0.7617, 0.9262], ["N", 0.3689, 0.1056, 0.5599], ["O", 0.6782, 0.1872, 0.5748], ["Tm", 0.65, 0.1984, 0.7608], ["N", 0.1062, 0.5019, 0.811], ["O", 0.1167, 0.7348, 0.6172], ["Al", 0.1364, 0.415, 0.7617], ["Tm", 0.1533, 0.5435, 0.6788], ["Tm", 0.7991, 0.5218, 0.5039], ["O", 0.6379, 0.9623, 0.6498], ["Tm", 0.2199, 0.0961, 0.7627], ["O", 0.7802, 0.761, 0.9051], ["Tm", 0.1719, 0.3326, 0.8544], ["N", 0.9719, 0.7556, 0.8065], ["O", 0.2383, 0.8798, 0.5554], ["N", 0.2276, 0.5805, 0.5496], ["Al", 0.2304, 0.5907, 0.8408], ["O", 0.7965, 0.5035, 0.9468], ["Tm", 0.1153, 0.066, 0.9022], ["O", 0.2661, 0.4477, 0.726], ["O", 0.1124, 0.6479, 0.8764], ["O", 0.0758, 0.9798, 0.787], ["O", 0.4867, 0.5579, 0.4792], ["Tm", 0.0948, 0.2343, 0.5896], ["Tm", 0.5467, 0.0793, 0.5296], ["Al", 0.7648, 0.1574, 0.9461], ["Tm", 0.2611, 0.293, 0.9519], ["O", 0.7721, 0.2977, 0.8044], ["Tm", 0.31, 0.7072, 0.5933], ["Al", 0.0937, 0.5273, 0.5157], ["N", 0.1332, 0.6091, 0.4599], ["Tm", 0.8341, 0.0717, 0.5612], ["N", 0.9345, 0.9783, 0.8791], ["O", 0.9864, 0.8162, 0.9559], ["O", 0.7902, 0.1762, 0.7079], ["O", 0.4715, 0.2796, 0.9474], ["O", 0.0168, 0.4408, 0.7237], ["Al", 0.4689, 0.7092, 0.7829], ["N", 0.4697, 0.9558, 0.4811], ["O", 0.548, 0.031, 0.745], ["N", 0.5917, 0.611, 0.9768], ["O", 0.0633, 0.9362, 0.4904], ["O", 0.1687, 0.8977, 0.8661], ["Tm", 0.5175, 0.2142, 0.8769], ["Tm", 0.5073, 0.7534, 0.4985], ["Al", 0.9933, 0.0132, 0.6279], ["O", 0.1104, 0.3789, 0.9206], ["Tm", 0.3718, 0.8495, 0.8539], ["O", 0.7037, 0.6962, 0.4783], ["O", 0.8674, 0.5347, 0.8643], ["O", 0.4974, 0.7125, 0.566], ["N", 0.4946, 0.374, 0.5639], ["N", 0.1183, 0.1373, 0.9753], ["N", 0.3868, 0.8839, 0.63], ["O", 0.4955, 0.2157, 0.6411], ["N", 0.6394, 0.1306, 0.9843], ["O", 0.061, 0.1552, 0.7202], ["Al", 0.8709, 0.8808, 0.9213], ["O", 0.5307, 0.5591, 0.7773], ["O", 0.9804, 0.9274, 0.6744], ["Tm", 0.0507, 0.2643, 0.4879], ["O", 0.6299, 0.7283, 0.6376], ["O", 0.7994, 0.9932, 0.9573], ["N", 0.9047, 0.1531, 0.6236], ["O", 0.8584, 0.627, 0.667], ["O", 0.9251, 0.9098, 0.5889], ["Al", 0.7587, 0.607, 0.9021], ["Tm", 0.7574, 0.8152, 0.7949], ["Tm", 0.9566, 0.2793, 0.6853], ["O", 0.8095, 0.008, 0.7916], ["Tm", 0.8247, 0.1379, 0.8426], ["N", 0.5497, 0.8308, 0.8137], ["O", 0.9653, 0.619, 0.5427], ["O", 0.2146, 0.1622, 0.4666], ["Tm", 0.2693, 0.9802, 0.4961], ["N", 0.7965, 0.8189, 0.7261], ["O", 0.0, 0.2282, 0.8656], ["Al", 0.5561, 0.8539, 0.6071], ["O", 0.2745, 0.937, 0.7231], ["N", 0.5028, 0.3062, 0.736], ["O", 0.5696, 0.4911, 0.6671], ["Tm", 0.9257, 0.3739, 0.908], ["O", 0.5991, 0.0998, 0.8297], ["N", 0.1309, 0.6448, 0.9837], ["Tm", 0.6334, 0.6208, 0.7127], ["N", 0.0553, 0.4172, 0.6275], ["Tm", 0.9273, 0.6499, 0.7345], ["Tm", 0.1674, 0.8563, 0.6695], ["Tm", 0.9129, 0.5458, 0.6061], ["O", 0.1532, 0.0357, 0.6191], ["O", 0.2175, 0.2854, 0.7874], ["O", 0.2793, 0.196, 0.891], ["Tm", 0.4713, 0.9175, 0.6968], ["O", 0.3203, 0.4747, 0.8651], ["O", 0.2382, 0.9489, 0.9494], ["O", 0.6225, 0.5543, 0.8795], ["O", 0.7243, 0.2209, 0.8977], ["O", 0.525, 0.3496, 0.8337], ["Tm", 0.3561, 0.4399, 0.5171], ["N", 0.1526, 0.3622, 0.537], ["O", 0.364, 0.7216, 0.9077], ["Tm", 0.9148, 0.0125, 0.7352], ["O", 0.6283, 0.9313, 0.5618], ["N", 0.1166, 0.7118, 0.7143], ["O", 0.8648, 0.8643, 0.4547], ["Tm", 0.8011, 0.8209, 0.6582], ["O", 0.2777, 0.31, 0.6147], ["O", 0.8965, 0.2463, 0.9616], ["N", 0.3155, 0.7046, 0.8092], ["O", 0.3102, 0.7797, 0.4769], ["O", 0.6224, 0.1231, 0.4569], ["Al", 0.2989, 0.9885, 0.5941], ["Tm", 0.0565, 0.7974, 0.5522], ["Al", 0.2068, 0.455, 0.5938], ["O", 0.7641, 0.5976, 0.7702], ["Tm", 0.5792, 0.5523, 0.6026], ["Al", 0.5165, 0.9907, 0.7982], ["N", 0.3746, 0.3606, 0.4516]]}, "definitions": "The barrier for holes is the channel's valence edge less the insulator's, and that for electrons is the insulator's conduction edge less the channel's. By our own rule, the glass's valence edge passes over one filled level for every 20 anions, which in oxides usually puts it 0.2 to 0.7 eV under the highest, and with nitrogen can put it further. Its conduction edge passes over up to as many empty levels that are spread over fewer than ten atoms.", "run_times": ["r²SCAN and HSE06 on the channel's crystal in our DFT code (8 atoms): 26 s on 16 vCPUs (Intel Xeon).", "melt, quench and vibrations of the glass with PET-MAD, 6 runs (106 atoms): 1,789 to 2,173 s each on 4 vCPUs (AMD EPYC).", "r²SCAN relaxation of the glass in our DFT code, 6 runs (106 atoms): 152 to 330 s each on 16 vCPUs (AMD EPYC, Intel Xeon).", "levels of the glass in our DFT code, once with HSE06 and twice with dielectric-dependent PBE0, 6 runs (106 atoms): 190 to 588 s each on 16 vCPUs (AMD EPYC, Intel Xeon).", "melt and quench of the insulator on the channel with PET-MAD, 10 runs (224 atoms): 635 to 2,392 s each on 16 vCPUs (AMD EPYC, Intel Xeon).", "r²SCAN relaxation of the stack in our DFT code, 10 runs (224 atoms): 173 to 443 s each on 16 vCPUs (AMD EPYC, Intel Xeon)."]}